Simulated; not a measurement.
{"formula": "Ba12P6N", "space_group": "R-3", "property": "magnetic moments under pressure", "method": {"name": "r²SCAN+rVV10, from cells of slightly less and more volume with the shape and atoms relaxed, at 0 K", "program": "dft", "known_error": "In our tests of r²SCAN on three strongly magnetic metals, the net moment's fall with pressure was within 12% of the measured one in two of them, but three times too small in YFe₂, and in 29 crystals whose d ln m/d ln V was 1 or more, another meta-GGA found no magnetic order in half, and typically differed by a factor of two in the rest."}, "caution": "Some of these results are doubtful; see the notes after them.", "structure": {"cell": {"a": 13.687, "c": 13.222}, "sites": [["Ba", "18f", 0.0366, 0.2186, 0.4048], ["Ba", "18f", 0.0478, 0.1973, 0.8928], ["P", "18f", 0.054, 0.2695, 0.6567], ["N", "3a", 0, 0, 0]], "relaxed_in": "r²SCAN+rVV10", "starting_structure": "a calculated one from the Alexandria database"}, "values": {"log_moment_slope_with_log_volume": 0.24, "hydrostatic_bulk_modulus_GPa": 29.8}, "ground_state": {"method": "r²SCAN+rVV10", "program": "dft", "energy_above_hull_meV_per_atom": 69, "magnetic_order": "ferromagnetic", "kind_of_order_is_decided_in_this_method": false}, "notes_on_the_results": {"notes": ["With 2% less and more volume (steps of 0.02 in ln V), and the shape and atoms relaxed, in the same magnetic order, the pressure changes by +0.61 and −0.58 GPa, which is a bulk modulus of 29.8 GPa. Each 1% of volume changes a by 0.34% and c by 0.31%.", "The integral of the spin density's size, which is 0.17 μB per atom, changes by −0.76% when squeezed and by +0.21% when stretched, so d ln m/d ln V is 0.24. The net moment changes by −0.018 and +0.002 μB per formula unit.", "Its elastic constants didn't settle whether the structure is mechanically stable, and these results are for it with its symmetry kept.", "The remaining notes are on the crystal's structure and ground state.", "The magnetic order is undecided, since the lowest states are too close to rank with confidence. DFT often gives a metal weak moments that the real one lacks, so this one's may not be real."]}, "run_times": {"this_property": ["r²SCAN+rVV10 relaxation in a fixed cell, 5 runs (19 atoms, 162 k-points, spin-polarised): from 66 s (3 steps) to 1.9 min (4 steps) on 16 vCPUs (Intel Xeon), summing to 7.5 min."]}}